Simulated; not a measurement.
{"formula": "Mg2C3", "space_group": "Pnnm", "property": "band gap", "method": {"name": "HSE06, without phonons or spin–orbit coupling, but for the values that name the coupling", "program": "dft", "known_error": "In our tests on 150 semiconductors to which it gave 1 to 4 eV, HSE06 missed the measured gap by 0.3 eV on average, and was up to about 1 eV too narrow in ionic ones."}, "notes": ["HSE06's band edges were sought on its k-mesh, at points where the ground state's bands lie at or near their edges, and where its own levels pointed to a narrower gap. So a place that symmetry doesn't fix is usually taken from those bands, and is only rough.", "Coordinates of k are in the reciprocal axes of the conventional cell."], "values": {"band_gap_eV": 2.42, "gap_type": "indirect", "valence_top_at": "Γ", "conduction_bottom_at": "near k = (0, 0, 0.48)", "least_direct_gap_eV": 3.52, "least_direct_gap_at": "near k = (0.5, 0.3, 0)", "band_gap_with_spin_orbit_eV": 2.42}, "structure": {"cell": {"a": 5.263, "b": 6.401, "c": 3.718}, "sites": [["Mg", "4g", 0.3917, 0.209, 0], ["C", "2a", 0, 0, 0], ["C", "4g", 0.207, 0.8827, 0]], "relaxed_in": "r²SCAN", "starting_structure": "a calculated one from the Materials Project"}, "ground_state": {"method": "r²SCAN", "program": "dft", "energy_above_hull_meV_per_atom": 59, "band_gap_eV": 1.98, "magnetic_order": "none"}, "notes_on_the_results": {"notes": ["Spin–orbit coupling doesn't change the gap in r²SCAN on this structure, and so is taken not to change HSE06's."]}, "run_times": {"this_property": ["HSE06 single point with band energies (10 atoms, 90 k-points, bands at 3 k-points): 25 s on 16 vCPUs (Intel Xeon).", "r²SCAN+SOC single point with band energies (10 atoms, 72 k-points, with a search for the band edges): 53 s on 16 vCPUs (Intel Xeon).", "Together these used 21 vCPU-minutes.", "Of these, the runs added for a study of the band edges with spin–orbit coupling used 14 vCPU-minutes."]}}